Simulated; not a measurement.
{"formula": "CoMnCr4S8", "space_group": "F-43m", "property": "magnetic ground state among collinear orders", "method": {"name": "r²SCAN", "program": "dft", "known_error": "On insulators without a U in our tests, it told rightly whether a magnet has a net moment or is an antiferromagnet in 124 of 135, missed measured ordered moments by 0.4 μB on average, and gave an order to 9 of 22 that really have none. Its competing phases and elements may have used one too. Put on one zero, their energies agreed within 0.13 meV per atom in nine of ten, but about one magnetic run in fifty ended in another state."}, "notes": ["The moments are spins alone, and a site's is that within a sphere whose radius is about 0.4 of its atom's shortest bond.", "A label such as S1 counts that element's sites, in the structure's order.", "r²SCAN's large moments can open a gap in a chalcogenide or pnictide of Fe, Co or Ni that is really a metal, as FeSe is, though a real gap may also be over twice as wide."], "caution": "Some of these results are doubtful; see the notes after them.", "values": {"magnetic_order": "ferrimagnetic", "kind_of_order_is_decided_in_this_method": true, "net_moment_μB_per_formula_unit": 14.0, "magnetisation_T": 0.65, "site_moments_μB": {"Co": -2.3, "Mn": 4.08, "Cr": 2.8, "S1": -0.06, "S2": -0.1}, "list_of_orders": [{"order": "the ground state's order (spins opposed in none of the Cr–Cr pairs at 3.55 Å, all of the Co–Cr pairs at 4.17 Å and none of the Cr–Mn pairs at 4.17 Å)", "energy_meV_per_magnetic_atom": -44}, {"order": "Co and Mn opposed to Cr (spins opposed in none of the Cr–Cr pairs at 3.55 Å, all of the Co–Cr pairs at 4.17 Å and all of the Cr–Mn pairs at 4.17 Å)", "energy_meV_per_magnetic_atom": -33}, {"order": "spins opposed in half of the Cr–Cr pairs at 3.55 Å, 3/4 of the Co–Cr pairs at 4.17 Å and 1/4 of the Cr–Mn pairs at 4.17 Å", "energy_meV_per_magnetic_atom": -19.9}, {"order": "Co and Cr opposed to Mn (spins opposed in none of the Cr–Cr pairs at 3.55 Å, none of the Co–Cr pairs at 4.17 Å and all of the Cr–Mn pairs at 4.17 Å)", "energy_meV_per_magnetic_atom": -5.3}, {"order": "parallel spins", "energy_meV_per_magnetic_atom": 0}]}, "structure": {"cell": {"a": 10.012}, "sites": [["Co", "4a", 0, 0, 0], ["Mn", "4c", 0.25, 0.25, 0.25], ["Cr", "16e", 0.6258, 0.6258, 0.6258], ["S", "16e", 0.3859, 0.3859, 0.3859], ["S", "16e", 0.8671, 0.8671, 0.8671]], "relaxed_in": "r²SCAN", "starting_structure": "a calculated one from the Materials Project"}, "ground_state": {"method": "r²SCAN", "program": "dft", "energy_above_hull_meV_per_atom": 1}, "notes_on_the_results": {"notes": ["By their coarse meshes of k-points, the list's energies can be several meV off.", "Spins are parallel out to 3.56 Å, and opposed in all of the Co–Cr pairs at 4.15 Å and in none of the Cr–Mn pairs at 4.15 Å.", "This is the lowest state found from 12 collinear starts. The list's distances and energies, per Co or Mn or Cr atom, are from rougher runs with fewer k-points, on the structure relaxed from parallel spins. With the two compared states relaxed and with the full k-points, this state lies 46 meV per Co or Mn or Cr atom below parallel spins. The list leaves out further states, from −14.0 up."]}}